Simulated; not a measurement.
{"molecule": "Ni(OH)(hfac)", "what": "How (hexafluoroacetylacetonato)(hydroxo)nickel ionises, takes up an electron and breaks into ions, in the gas", "formula": "C5H2F6NiO3", "ligands": {"OH": "hydroxo", "hfac": "hexafluoroacetylacetonato"}, "about": "Each species is calculated as one molecule in vacuum, in its lowest form found. Molecules are chosen to fill series, and some have never been made.", "series": ["The ions of M(OH)(hfac), in the gas", "The ions of Ni(OH)X, in the gas", "Ions by the loss of OH from M(OH)(hfac), in the gas", "Ions by the loss of OH from Ni(OH)X, in the gas", "Ions by the loss of hfac from M(OH)(hfac), in the gas", "Ions by the loss of X from Ni(OH)X, in the gas"], "method": {"program": "PySCF 2.15.1, with density fitting. Our own code converges most of its orbitals, by direct minimisation, moves the atoms, and does some of its sums in a faster order.", "structures": "Relaxed in ωB97X-D3(BJ) and def2-TZVP (def2-SVP on C and H past 12 atoms), with core potentials beyond Kr, and with diffuse s and p functions for an anion. Differences of its forces gave the harmonic vibrations. Hirshfeld's charges and spins rest on spherical, spin-restricted Hartree–Fock atoms in their ground configurations, with fractional fillings.", "search": "A neutral's shapes, conformers and spins were searched with the learned potential OrbMol-v2, and then with DFT. Each ion was relaxed in its likely spins, first in def2-SVP, from the neutral's structure, from forms that the potential proposed and, with up to 8 atoms, from stretched and bent ones. It's the lowest form that any start reached, even if its bonds changed. Other isomers weren't searched for, and may lie lower.", "energies": "Differences of single points on those structures, with all electrons and scalar relativity (X2C), in x2c-TZVPPall with diffuse s, p and d functions (on H, x2c-TZVPall with a diffuse s). Each electronic state is the lowest found in ωB97X-D3(BJ), and the other methods start from it. Open shells are unrestricted, and so is a singlet where that was found to lower it. The main method is ωB97M-V, whose VV10 term is added after convergence, and B2GP-PLYP is a double hybrid. Each species has the spin that is lowest in ωB97M-V, unless all three other functionals put another lower. PBE0, and r²SCAN more so, tend to spread a hole or an extra electron too widely, which makes such ions too stable. An anion counts only if it holds its electron, in ωB97M-V and at its own structure, since the energy of one that doesn't depends on the basis.", "shared_terms": "Every method's value includes the same spin–orbit shift, from two-component X2C with Boettger's screening, in a split-valence basis, with 30% exact and 70% non-collinear Slater exchange, whose spin part is scaled where a transition metal's spin would otherwise change. In tests that scaling itself lowered a state by up to 0.14 eV (2% of an ionisation energy), and which states had it isn't recorded. The shift can also miss much of a degenerate level's lowering, which matters most in small radicals of heavy metals. Adiabatic values and thresholds are for 0 K, with the same unscaled zero-point energies. Vertical ones have none. An affinity is positive where the anion lies below the neutral.", "neutrals_whose_search_was_refined_in_PBE0-D3(BJ)_in_dft": ["Ni(OH)(hfac)", "Ni(hfac)", "OH", "hfac"]}, "checks_against_measurements": ["On 24 measured vertical ionisation energies of transition metals' compounds (d⁰ and d¹⁰ halides and oxides, metallocenes and two carbonyls), ωB97M-V is off by a mean of 0.22 eV (2.3%), which passes the limit of 5% that was set beforehand, as do its trends. It had no case like this one, so this counts as unchecked.", "On 23 measured adiabatic ionisation energies of transition metals' compounds (small oxides, carbonyls, Cp compounds and three monofluorides), ωB97M-V is off by a mean of 0.22 eV (2.9%), which passes the limit of 5% that was set beforehand, as do its trends. It had no case like this one, so this counts as unchecked.", "On 36 measured adiabatic electron affinities of transition metals' compounds (mostly oxides and carbonyls, with only two halides), ωB97M-V is off by a mean of 0.20 eV (9.8%), which passes the limit of 12% that was set beforehand, as do its trends. It had no case like this one, so this counts as unchecked.", "On 14 measured vertical detachment energies (two thirds of them of metal halides' closed-shell anions), ωB97M-V is off by a mean of 0.13 eV (2.7%), but that is too few to judge. It gave no value for 1 more. Its mean signed error is -2.0%, and its largest is 0.22 eV. Its differences between related molecules are 17% off, and 5 of the 5 that are clearly not zero have the right sign. The other methods' mean errors are PBE0-D3(BJ) 11.1% on 14, r²SCAN-D4 15.0% on 14, B2GP-PLYP-D3(BJ) 5.4% on 14, CCSD(T) 1.2% on 14.", "On 16 measured thresholds of dissociative ionisation (of halomethanes, three hydrides and three carbonyls), ωB97M-V is off by a mean of 0.25 eV (2.1%), which passes the limit of 3% that was set beforehand, as do its trends. It had no case like this one, so this counts as unchecked.", "Vertical affinities and the other thresholds have no check of their own."], "check_of_the_search": "120 of these molecules, of up to 25 atoms, were drawn at random and calculated again from other starts, with twice the search. Of 63 main-group ones, 59 kept their ionisation energies and adiabatic affinity within 0.05 eV (about 0.5% of an ionisation energy), and in 1 a value changed by over 0.2 eV or only one search found the ion. Of 57 with a transition metal, 54 kept their ionisation energies and adiabatic affinity within 0.05 eV (about 0.5% of an ionisation energy), and in none a value changed by over 0.2 eV or only one search found the ion.", "check_in_a_second_code": "Psi4 1.11 repeated ωB97M-V's single points for 56 small molecules drawn at random, from its own first guess and with no search for the electronic state. Of 99 adiabatic ionisation energies and affinities, 88 agree within 0.02 eV (about 0.2% of an ionisation energy, or 1% of an affinity), and 9 differ by over 0.1 eV. In 8 of those Psi4's total energies are the higher, as they would be if it stopped in a higher state. The median difference is 0.3 meV. ", "doubts": ["Some of these results are doubtful; see the notes after them."], "ionisation": {"vertical_ionisation_energy": {"eV": {"ωB97M-V": 10.16, "PBE0-D3(BJ)": 10.04, "r²SCAN-D4": 9.28, "B2GP-PLYP-D3(BJ)": 10.36}, "agreement": "They agree on its sign, and span 1.08 eV (11% of ωB97M-V's).", "of_which_eV": {"spin–orbit": -0.02}}, "adiabatic_ionisation_energy": {"eV": {"ωB97M-V": 9.72, "PBE0-D3(BJ)": 9.71, "r²SCAN-D4": 9.64, "B2GP-PLYP-D3(BJ)": 9.9}, "agreement": "They agree on its sign, and span 0.26 eV (3% of ωB97M-V's).", "of_which_eV": {"zero-point": -0.06, "spin–orbit": 0.0}}, "the_ion's_relaxation_from_the_neutral's_structure_in_ωB97M-V_eV": -0.4, "the_orbital_that_is_emptied_in_ωB97M-V": {"percent_on": {"C 2p": 54, "O 2p": 40}, "rms_radius_Å": 1.8, "without_that_electron_it_is_a": "doublet"}}, "attachment": {"vertical_electron_affinity": {"eV": {"ωB97M-V": 1.73, "PBE0-D3(BJ)": 1.87, "r²SCAN-D4": 2.08, "B2GP-PLYP-D3(BJ)": 2.41}, "agreement": "They agree on its sign, and span 0.68 eV (39% of ωB97M-V's).", "of_which_eV": {"spin–orbit": 0.0}}, "adiabatic_electron_affinity": {"eV": {"ωB97M-V": 2.07, "PBE0-D3(BJ)": 2.03, "r²SCAN-D4": 2.16, "B2GP-PLYP-D3(BJ)": 2.6}, "agreement": "They agree on its sign, and span 0.57 eV (28% of ωB97M-V's).", "of_which_eV": {"zero-point": 0.07, "spin–orbit": 0.0}}, "anion's_vertical_detachment_energy": {"eV": {"ωB97M-V": 2.36, "PBE0-D3(BJ)": 2.36, "r²SCAN-D4": 2.57, "B2GP-PLYP-D3(BJ)": 2.88}, "agreement": "They agree on its sign, and span 0.52 eV (22% of ωB97M-V's).", "of_which_eV": {"spin–orbit": -0.01}}, "the_ion's_relaxation_from_the_neutral's_structure_in_ωB97M-V_eV": -0.28, "the_extra_electron's_orbital_in_the_relaxed_anion_in_ωB97M-V": {"percent_on": {"Ni 3d": 79, "Ni 4s": 16}, "rms_radius_Å": 1.1, "without_that_electron_it_is_a": "triplet"}}, "breaking": {"a_threshold_is": "The least energy that an electron has to bring, for two parts at rest in their lowest forms. An ion can appear later than that, since no barrier or rate of breaking is calculated, and attachment happens only at the molecule's resonances, which aren't calculated either. A negative threshold means that the step gives out energy. To break a bond into neutrals or an ion pair, an electron usually has to excite the molecule first, which can take several eV more than the energy given. Only the breaks that are listed were calculated, and another, such as one within a ligand or the loss of H2 or HX, may need less.", "breaks": [{"parts": [{"species": "Ni(hfac)", "name": "(hexafluoroacetylacetonato)nickel", "spins": {"Ni(hfac)": "doublet", "Ni(hfac)⁺": "triplet", "Ni(hfac)⁻": "triplet"}, "in_ωB97M-V_eV": {"adiabatic ionisation energy": 8.35, "adiabatic electron affinity": 1.44}}, {"species": "OH", "name": "hydroxyl radical", "spins": {"OH": "doublet", "OH⁺": "triplet", "OH⁻": "singlet"}, "in_ωB97M-V_eV": {"adiabatic ionisation energy": 12.98, "adiabatic electron affinity": 1.7}}], "thresholds": [{"bond dissociation energy at 0 K": "Ni(OH)(hfac) → Ni(hfac) + OH", "eV": {"ωB97M-V": 3.36, "PBE0-D3(BJ)": 3.34, "r²SCAN-D4": 3.54, "B2GP-PLYP-D3(BJ)": 2.88}, "agreement": "They agree on its sign, and span 0.66 eV (20% of ωB97M-V's).", "of_which_eV": {"zero-point": -0.13, "spin–orbit": 0.0}}, {"dissociative ionisation": "e⁻ + Ni(OH)(hfac) → Ni(hfac)⁺ + OH + 2 e⁻", "eV": {"ωB97M-V": 11.71, "PBE0-D3(BJ)": 11.6, "r²SCAN-D4": 11.75, "B2GP-PLYP-D3(BJ)": 11.71}, "agreement": "They agree on its sign, and span 0.15 eV (1% of ωB97M-V's).", "of_which_eV": {"zero-point": -0.12, "spin–orbit": -0.01}, "dissociation_energy_of_Ni(OH)(hfac)⁺_into_these_in_ωB97M-V_eV": 1.98}, {"dissociative ionisation": "e⁻ + Ni(OH)(hfac) → Ni(hfac) + OH⁺ + 2 e⁻", "eV": {"ωB97M-V": 16.34, "PBE0-D3(BJ)": 16.29, "r²SCAN-D4": 16.53, "B2GP-PLYP-D3(BJ)": 15.81}, "agreement": "They agree on its sign, and span 0.72 eV (4% of ωB97M-V's).", "of_which_eV": {"zero-point": -0.17, "spin–orbit": 0.0}, "dissociation_energy_of_Ni(OH)(hfac)⁺_into_these_in_ωB97M-V_eV": 6.61}, {"dissociative attachment": "e⁻ + Ni(OH)(hfac) → Ni(hfac)⁻ + OH", "eV": {"ωB97M-V": 1.92, "PBE0-D3(BJ)": 1.85, "r²SCAN-D4": 1.9, "B2GP-PLYP-D3(BJ)": 2.58}, "agreement": "They agree on its sign, and span 0.73 eV (38% of ωB97M-V's).", "of_which_eV": {"zero-point": -0.22, "spin–orbit": 0.0}, "dissociation_energy_of_Ni(OH)(hfac)⁻_into_these_in_ωB97M-V_eV": 3.99}, {"dissociative attachment": "e⁻ + Ni(OH)(hfac) → Ni(hfac) + OH⁻", "eV": {"ωB97M-V": 1.66, "PBE0-D3(BJ)": 1.76, "r²SCAN-D4": 1.93, "B2GP-PLYP-D3(BJ)": 1.14}, "agreement": "They agree on its sign, and span 0.79 eV (48% of ωB97M-V's).", "of_which_eV": {"zero-point": -0.13, "spin–orbit": 0.0}, "dissociation_energy_of_Ni(OH)(hfac)⁻_into_these_in_ωB97M-V_eV": 3.72}, {"ion pair": "e⁻ + Ni(OH)(hfac) → Ni(hfac)⁺ + OH⁻ + e⁻", "eV": {"ωB97M-V": 10.0, "PBE0-D3(BJ)": 10.02, "r²SCAN-D4": 10.13, "B2GP-PLYP-D3(BJ)": 9.97}, "agreement": "They agree on its sign, and span 0.16 eV (2% of ωB97M-V's).", "of_which_eV": {"zero-point": -0.11, "spin–orbit": -0.01}}]}, {"parts": [{"species": "Ni(OH)", "name": "hydroxonickel", "spins": {"Ni(OH)": "doublet", "Ni(OH)⁺": "triplet", "Ni(OH)⁻": "triplet"}, "in_ωB97M-V_eV": {"adiabatic ionisation energy": 8.36, "adiabatic electron affinity": 0.98}}, {"species": "hfac", "name": "the neutral radical of the hexafluoroacetylacetonato ligand", "spins": {"hfac": "doublet", "hfac⁺": "singlet", "hfac⁻": "singlet"}, "in_ωB97M-V_eV": {"adiabatic ionisation energy, to hfac⁺ (rearranged)": 9.98, "adiabatic electron affinity": 4.0}, "notes": ["hfac⁺ has 1 new C–O contact at a bonding distance (1.57 Å).", "In the search's def2-SVP, the lowest form with the neutral's bonds is a triplet 0.9 eV higher, which may not be a minimum.", "In ωB97M-V the form found of hfac⁺ lies 0.07 eV above CF3C(O)CHCO and CF3⁺, so it's at best metastable, and a loose complex of those would be lower."]}], "thresholds": [{"bond dissociation energy at 0 K": "Ni(OH)(hfac) → Ni(OH) + hfac", "eV": {"ωB97M-V": 4.33, "PBE0-D3(BJ)": 4.4, "r²SCAN-D4": 4.61, "B2GP-PLYP-D3(BJ)": 4.95}, "agreement": "They agree on its sign, and span 0.62 eV (14% of ωB97M-V's).", "of_which_eV": {"zero-point": -0.14, "spin–orbit": -0.01}}, {"dissociative ionisation": "e⁻ + Ni(OH)(hfac) → Ni(OH)⁺ + hfac + 2 e⁻", "eV": {"ωB97M-V": 12.68, "PBE0-D3(BJ)": 12.71, "r²SCAN-D4": 12.92, "B2GP-PLYP-D3(BJ)": 13.01}, "agreement": "They agree on its sign, and span 0.33 eV (3% of ωB97M-V's).", "of_which_eV": {"zero-point": -0.15, "spin–orbit": 0.0}, "dissociation_energy_of_Ni(OH)(hfac)⁺_into_these_in_ωB97M-V_eV": 2.96}, {"dissociative ionisation": "e⁻ + Ni(OH)(hfac) → Ni(OH) + hfac⁺ (rearranged) + 2 e⁻", "eV": {"ωB97M-V": 14.31, "PBE0-D3(BJ)": 14.45, "r²SCAN-D4": 14.68, "B2GP-PLYP-D3(BJ)": 14.91}, "agreement": "They agree on its sign, and span 0.60 eV (4% of ωB97M-V's).", "of_which_eV": {"zero-point": -0.11, "spin–orbit": -0.01}, "dissociation_energy_of_Ni(OH)(hfac)⁺_into_these_in_ωB97M-V_eV": 4.59}, {"dissociative attachment": "e⁻ + Ni(OH)(hfac) → Ni(OH)⁻ + hfac", "eV": {"ωB97M-V": 3.35, "PBE0-D3(BJ)": 3.31, "r²SCAN-D4": 3.44, "B2GP-PLYP-D3(BJ)": 3.78}, "agreement": "They agree on its sign, and span 0.47 eV (14% of ωB97M-V's).", "of_which_eV": {"zero-point": -0.16, "spin–orbit": -0.01}, "dissociation_energy_of_Ni(OH)(hfac)⁻_into_these_in_ωB97M-V_eV": 5.41}, {"dissociative attachment": "e⁻ + Ni(OH)(hfac) → Ni(OH) + hfac⁻", "eV": {"ωB97M-V": 0.32, "PBE0-D3(BJ)": 0.42, "r²SCAN-D4": 0.59, "B2GP-PLYP-D3(BJ)": 0.78}, "agreement": "They agree on its sign, and span 0.46 eV (144% of ωB97M-V's).", "of_which_eV": {"zero-point": -0.13, "spin–orbit": -0.01}, "dissociation_energy_of_Ni(OH)(hfac)⁻_into_these_in_ωB97M-V_eV": 2.39}, {"ion pair": "e⁻ + Ni(OH)(hfac) → Ni(OH)⁺ + hfac⁻ + e⁻", "eV": {"ωB97M-V": 8.68, "PBE0-D3(BJ)": 8.72, "r²SCAN-D4": 8.9, "B2GP-PLYP-D3(BJ)": 8.84}, "agreement": "They agree on its sign, and span 0.22 eV (3% of ωB97M-V's).", "of_which_eV": {"zero-point": -0.14, "spin–orbit": 0.0}}]}], "notes": ["In ωB97M-V the lowest dissociative ionisation here is e⁻ + Ni(OH)(hfac) → Ni(hfac)⁺ + OH + 2 e⁻, at 11.71 eV. It's the lowest in the other methods too.", "In ωB97M-V the lowest dissociative attachment here is e⁻ + Ni(OH)(hfac) → Ni(OH) + hfac⁻, at 0.32 eV. It's the lowest in the other methods too."]}, "structures": [{"species": "Ni(OH)(hfac)", "spin": "triplet", "⟨S²⟩_in_ωB97M-V": 2.01, "spins_relaxed": ["singlet", "triplet"], "electronic_energies_of_other_low_spins_over_this_one_eV": {"singlet": {"ωB97M-V": 0.45, "PBE0-D3(BJ)": 0.4, "r²SCAN-D4": 0.34, "B2GP-PLYP-D3(BJ)": 0.52, "note": "This is a mixture of spins (⟨S²⟩ is 0.80 in ωB97M-V), so the pure singlet's gap may differ much. It's probably about twice as large."}}, "in_ωB97X-D3(BJ)": {"parts": [{"part": "Ni", "count": 1, "Hirshfeld_charge_e": 0.47, "Hirshfeld_spin": 1.64}, {"part": "OH", "count": 1, "distances_Å": {"Ni–O": 1.745}, "Hirshfeld_charge_e": -0.22, "Hirshfeld_spin": 0.24}, {"part": "hfac", "count": 1, "distances_Å": {"Ni–O": [1.895, 1.975]}, "Hirshfeld_charge_e": -0.25, "Hirshfeld_spin": 0.12}], "angles_degrees": {"O–Ni–O": [93, 109, 158]}, "zero_point_energy_eV": 2.214, "atoms_Å": "Ni 0.000 0.000 0.000; O -1.151 -1.250 0.400; H -1.357 -1.953 -0.225; F 0.789 -0.060 -4.592; C 1.889 -0.060 -3.827; F 2.805 0.725 -4.414; F 2.375 -1.308 -3.783; C 1.533 0.416 -2.397; O 0.686 -0.307 -1.826; C 2.163 1.569 -1.887; C 1.877 2.038 -0.609; C 2.589 3.306 -0.091; F 3.273 3.022 1.026; F 3.450 3.812 -0.988; F 1.684 4.252 0.196; O 1.070 1.546 0.237; H 2.885 2.101 -2.502"}}, {"species": "Ni(OH)(hfac)⁺", "spin": "doublet", "⟨S²⟩_in_ωB97M-V": 1.75, "spins_relaxed": ["doublet", "quartet", "sextet"], "electronic_energies_of_other_low_spins_over_this_one_eV": {"quartet": {"ωB97M-V": 0.04, "PBE0-D3(BJ)": 0.05, "r²SCAN-D4": 0.01, "B2GP-PLYP-D3(BJ)": 0.04}}, "starts_relaxed": {"by the learned potential": 72, "by DFT": 7}, "in_ωB97X-D3(BJ)": {"parts": [{"part": "Ni", "count": 1, "Hirshfeld_charge_e": 0.53, "Hirshfeld_spin": 1.55}, {"part": "OH", "count": 1, "distances_Å": {"Ni–O": 1.704}, "Hirshfeld_charge_e": -0.09, "Hirshfeld_spin": 0.36}, {"part": "hfac", "count": 1, "distances_Å": {"Ni–O": [1.982, 2.061]}, "Hirshfeld_charge_e": 0.56, "Hirshfeld_spin": -0.91}], "angles_degrees": {"O–Ni–O": [87, 113, 160]}, "zero_point_energy_eV": 2.157, "atoms_Å": "Ni 0.000 0.000 0.000; O -0.970 -1.317 0.481; H -1.248 -2.105 -0.002; F 1.362 1.274 -4.840; C 1.731 0.247 -4.067; F 3.058 0.096 -4.144; F 1.120 -0.856 -4.447; C 1.375 0.601 -2.596; O 0.655 -0.148 -1.948; C 1.944 1.847 -2.074; C 1.688 2.311 -0.717; C 2.340 3.662 -0.310; F 2.044 3.972 0.934; F 3.663 3.544 -0.458; F 1.887 4.602 -1.146; O 0.998 1.710 0.106; H 2.581 2.454 -2.726"}}, {"species": "Ni(OH)(hfac)⁻", "spin": "doublet", "⟨S²⟩_in_ωB97M-V": 0.77, "spins_relaxed": ["doublet", "quartet"], "electronic_energies_of_other_low_spins_over_this_one_eV": {"quartet": {"ωB97M-V": 0.15, "PBE0-D3(BJ)": 0.06, "r²SCAN-D4": 0.15, "B2GP-PLYP-D3(BJ)": 0.74}}, "starts_relaxed": {"by the learned potential": 48, "by DFT": 6}, "in_ωB97X-D3(BJ)": {"parts": [{"part": "Ni", "count": 1, "Hirshfeld_charge_e": 0.03, "Hirshfeld_spin": 0.95}, {"part": "OH", "count": 1, "distances_Å": {"Ni–O": 1.857}, "Hirshfeld_charge_e": -0.43, "Hirshfeld_spin": 0.05}, {"part": "hfac", "count": 1, "distances_Å": {"Ni–O": [2.017, 2.018]}, "Hirshfeld_charge_e": -0.6, "Hirshfeld_spin": 0.0}], "angles_degrees": {"O–Ni–O": [89, 135, 136]}, "zero_point_energy_eV": 2.147, "atoms_Å": "Ni 0.000 0.000 0.000; O 1.100 1.352 0.641; H 0.573 2.054 1.037; F -2.466 -3.473 2.034; C -1.794 -3.819 0.919; F -2.573 -4.701 0.251; F -0.691 -4.491 1.308; C -1.417 -2.570 0.086; O -0.723 -1.745 0.711; C -1.875 -2.503 -1.243; C -1.553 -1.402 -2.059; C -2.072 -1.403 -3.518; F -1.047 -1.369 -4.393; F -2.840 -0.322 -3.760; F -2.816 -2.489 -3.828; O -0.882 -0.393 -1.771; H -2.478 -3.312 -1.645"}}], "notes_on_the_results": {"doubts": ["The double hybrid lies 0.66 eV outside the other functionals' range for e⁻ + Ni(OH)(hfac) → Ni(hfac)⁻ + OH. Either side may be wrong, as where one determinant describes a species badly.", "The quartet of Ni(OH)(hfac)⁺ lies too close to its doublet to be sure of its spin.", "In ωB97M-V, Ni(OH)(hfac)⁺ is a mixture of spins (⟨S²⟩ is 1.75, against 0.75 for a pure doublet), and no energy is corrected for that.", "The singlet of Ni(hfac)⁻ lies too close to its triplet to be sure of its spin.", "In the reference determinant of B2GP-PLYP-D3(BJ), Ni(hfac)⁻ is a mixture of spins (⟨S²⟩ is 2.93, against 2.00 for a pure triplet), which makes B2GP-PLYP-D3(BJ) less sure.", "In B2GP-PLYP-D3(BJ), Ni(hfac)⁻ slid away from the electronic state that it started in.", "In the reference determinant of B2GP-PLYP-D3(BJ), Ni(OH) is a mixture of spins (⟨S²⟩ is 1.60, against 0.75 for a pure doublet), which makes B2GP-PLYP-D3(BJ) less sure.", "In B2GP-PLYP-D3(BJ), Ni(OH) slid away from the electronic state that it started in.", "The methods disagree on the spin of Ni(OH)⁻: the singlet is lower in B2GP-PLYP-D3(BJ), by up to 0.42 eV. The relaxed Ni(OH)⁻ is taken as the triplet in every method.", "In ωB97M-V, Ni(OH)(hfac)⁺ at the neutral's structure is a mixture of spins (⟨S²⟩ is 1.72, against 0.75 for a pure doublet), and no energy is corrected for that.", "In r²SCAN-D4, Ni(OH)(hfac)⁺ at the neutral's structure slid away from the electronic state that it started in.", "In r²SCAN-D4 the adiabatic ionisation energy is above the vertical one, by up to 0.38 eV in electronic energy, which a method's own lowest structures and states couldn't give. These are single points on ωB97X-D3(BJ)'s, so at least one of the two values is poor there."]}, "run_times": ["ωB97X-D3(BJ) relaxations of a neutral species, with its vibrations, and its single points in four functionals and with spin–orbit coupling, and its ions at that structure, its Hartree–Fock orbitals and its dipole in small fields, in PySCF, 3 runs (14 to 17 atoms): 1,378 to 4,824 s each on 16 vCPUs (AMD EPYC, Intel Xeon).", "search over the ions' shapes, conformers and spins, with the learned potential OrbMol-v2, 4 runs (3 to 17 atoms): 18 to 173 s each on 4 vCPUs (AMD EPYC).", "ωB97X-D3(BJ) relaxations of a cation, with its vibrations, and its single points in four functionals and with spin–orbit coupling, in PySCF, 3 runs (14 to 17 atoms): 1,197 to 4,545 s each on 16 vCPUs (AMD EPYC).", "ωB97X-D3(BJ) relaxations of an anion, with its vibrations, and its single points in four functionals and with spin–orbit coupling, in PySCF, 3 runs (14 to 17 atoms): 806 to 5,384 s each on 16 vCPUs (AMD EPYC, Intel Xeon).", "ωB97X-D3(BJ) relaxations of a neutral species, with its vibrations, and its single points in four functionals and with spin–orbit coupling, and its ions at that structure, its Hartree–Fock orbitals and its dipole in small fields, in PySCF, 2 runs (2 to 3 atoms): 21 to 290 s each on 4 vCPUs (AMD EPYC).", "ωB97X-D3(BJ) relaxations of a cation, with its vibrations, and its single points in four functionals and with spin–orbit coupling, in PySCF, 2 runs (2 to 3 atoms): 16 to 206 s each on 4 vCPUs (AMD EPYC).", "ωB97X-D3(BJ) relaxations of an anion, with its vibrations, and its single points in four functionals and with spin–orbit coupling, in PySCF, 2 runs (2 to 3 atoms): 16 to 391 s each on 4 vCPUs (AMD EPYC).", "search over shapes, conformers and spins, with the learned potential OrbMol-v2 (3 atoms): 11 s on 4 vCPUs (AMD EPYC)."]}